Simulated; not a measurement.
{"step": "CH3C(CH2)CH3* → CH3C(CH2)CH2* + H*", "face": "CsCl-type RuSi(110)", "about": "Part of a network of reactions for the thermal atomic layer deposition of RuSi on itself. The slab was cut from the crystal at rev-vdW-DF2's lattice (a = 2.931 Å), and is 6.3 Å thick, with its lowest 50% of atoms held and Ru and Si outermost. In rev-vdW-DF2 it had the lowest surface energy of 8 endings of 5 low-index faces that aren't polar, each in its smallest cell, at chemical potentials midway between those of the film's equilibria with its two neighbouring solids. In rev-vdW-DF2's tests of this slab with Cl, CO and an adatom, a finer k-mesh than the energies' moved an energy of adsorption by up to 0.03 eV (1.5%), a wider cell (where the site was the same) by 0.02 eV (1.1%), and more held layers by 0.04 eV (2.2%), where the percentages are of those energies' mean size. The film is taken to be this form of the crystal, though it may grow in another, or be amorphous.", "method": "Plane-wave PAW DFT in our DFT code. rev-vdW-DF2 made the structures and vibrations, from starts that learned potentials proposed, and r²SCAN+rVV10, optB88-vdW and RPBE are single points on those structures. optB88-vdW is close kin to rev-vdW-DF2, so their agreement shows little, and RPBE has no dispersion, so it binds large fragments too weakly. A star marks what is adsorbed. Each fragment is alone in its cell on a clean face, where a film that grows is crowded and rough. Energies are electronic, with no zero-point energy unless they say so. The slab is Ru32Si32, with its lowest 32 atoms held, in a cell of 0.97 nm² by 22.5 Å, with a dipole correction. Its k-mesh is 2×2 shifted for structures and 3×3 for energies, which are extrapolated from a Gaussian smearing of 0.2 eV. Each energy had a search for lower electronic states. rev-vdW-DF2's also tested for a magnet, and the other methods have spin only where it found one. Wavenumbers are with the slab held still, so by the reduced mass the stretch of a bond to one of its atoms is too low, by up to about half where that atom is much the lighter. Reactants and products are each at their lowest found, and apart, from runs that aren't among those timed here. Free molecules and solids were relaxed in rev-vdW-DF2 too, in cells and meshes of their own, and each method has one cutoff for them and the slab. Atoms count as bonded within 1.22 times the sum of their covalent radii plus 0.1 Å, and hollows of different stacking aren't told apart.", "search": "The learned potential PET-MAD began 18 scans and 40 guesses with the bonds half made, and refined the lowest, which it also tried at 24 other places. Another learned potential climbed from 32 copies of the lowest tops. DFT tried 2 of the lowest paths, and a lower one may exist. Moves between sites and conformers are taken to be faster than the step. One calculator jumped between all these structures, which is the likely cause of any warning on its trajectory's energy.", "known_errors": ["Against 15 barriers of small molecules on Ru, Rh, Ir and NiAl, derived from measurements (three are those of functionals that match molecular beams, one of them RPBE), the mean absolute error was 0.41 eV (46% of the mean size) in rev-vdW-DF2, 0.50 (55%) in r²SCAN+rVV10, 0.35 (39%) in optB88-vdW and 0.16 (18%) in RPBE. On average rev-vdW-DF2 put the 7 from the gas 0.56 eV (77%) too low, the 5 splittings on the surface 0.29 eV (31%) too low and the 3 recombinations 0.28 eV (22%) too high. In rev-vdW-DF2, 29 differences between them of over 0.2 eV (0.87 on average) were 58% off, and 86% had the right sign. So rev-vdW-DF2 missed our pass mark (0.2 eV and 25%, with differences under 50% off and 85% right in sign). RPBE met it. Trends between faces are barely tested. No measured case had a halogen, a precursor or a large ligand, or was on Mo or a silicide.", "A random 162 steps were searched again on PET-MAD alone, about three times as hard and from another seed. In rev-vdW-DF2 its top was over 0.1 eV lower (about 14% of a typical barrier) in 24, and that much higher in 11. Only 10 of the lower ones were converged saddles that lead to the products, and those were at most 0.5 eV lower.", "As a test of the program alone, VASP made r²SCAN+rVV10 single points on the same structures for 1099 steps of smaller fragments without spin. Its barriers differed from our DFT code's by a mean 0.004 eV (0.6% of their mean size), and by at most 0.03."], "outcome": "The top is a saddle that was converged on DFT's forces, with a negative curvature along its mode. DFT relaxations from its two sides gave the structures before and after it. Those could stop at 0.05 eV/Å, so either may be a shelf and no true minimum.", "top_above_the_reactants_eV": {"rev-vdW-DF2": 0.82, "r²SCAN+rVV10": 0.88, "optB88-vdW": 0.94, "RPBE": 0.99, "range": "0.17 eV, 19% of their mean size (0.12 eV without RPBE)"}, "top_above_the_free_molecule_eV": {"rev-vdW-DF2": -0.01, "r²SCAN+rVV10": -0.07, "optB88-vdW": 0.12, "RPBE": 1.24, "range": "1.31 eV, 364% of their mean size (0.19 eV without RPBE)", "signs": "differ"}, "reaction_energy_eV": {"rev-vdW-DF2": 0.13, "r²SCAN+rVV10": 0.13, "optB88-vdW": 0.18, "RPBE": 0.3, "range": "0.17 eV, 92% of their mean size (0.05 eV without RPBE)", "signs": "agree"}, "rates": {"about": "By transition-state theory, at kT/h over the highest in free energy of the top and the two sides, with no tunnelling, diffusion or count of equivalent paths. Where two fragments meet, a constant is per site, and is to be multiplied by both coverages. The adsorbate's atoms vibrate harmonically on a rigid slab, with imaginary modes and those under 50 cm⁻¹ raised to that, which understates the entropy of what is loosely bound.", "°C": [200, 300, 400], "forward": {"rev-vdW-DF2_zero_point_change_to_the_top_eV": -0.13, "rev-vdW-DF2_prefactor_over_the_top_at_300_°C_per_s": "1.4e+12", "log10_rate_constant_per_s": {"rev-vdW-DF2": [4.8, 6.1, 7.0], "r²SCAN+rVV10": [4.2, 5.6, 6.6], "optB88-vdW": [3.5, 5.1, 6.1], "RPBE": [3.0, 4.6, 5.8], "range": [1.8, 1.5, 1.2], "range_without_RPBE": [1.3, 1.0, 0.9]}}, "backward": {"rev-vdW-DF2_zero_point_change_to_the_top_eV": 0.0, "rev-vdW-DF2_prefactor_over_the_top_at_300_°C_per_s": "2.3e+12", "log10_rate_constant_per_s": {"rev-vdW-DF2": [4.9, 6.2, 7.1], "r²SCAN+rVV10": [4.4, 5.8, 6.8], "optB88-vdW": [4.2, 5.7, 6.7], "RPBE": [5.0, 6.3, 7.2], "range": [0.8, 0.6, 0.5], "range_without_RPBE": [0.7, 0.5, 0.4]}}, "from_the_gas": {"about": "Of an ideal gas that is trapped at every collision, and then either leaves or takes this step, on 15 sites a nm².", "collisions_per_site_and_s_at_10_Pa": [11000.0, 9800.0, 9000.0], "log10_chance_per_collision": {"rev-vdW-DF2": [-4.2, -4.3, -4.3], "r²SCAN+rVV10": [-3.6, -3.8, -3.9], "optB88-vdW": [-5.6, -5.4, -5.3], "RPBE": [-17.6, -15.3, -13.7], "range": [14.0, 11.5, 9.8], "range_without_RPBE": [2.0, 1.6, 1.4]}}}, "in_rev-vdW-DF2": {"apart": {"CH3C(CH2)CH3*": "C to 1 Ru (×2)", "CH3C(CH2)CH2*": "C to 1 Ru (×2)", "H*": "H to 1 Ru"}, "along_the_path": {"before": {"eV_against_the_top_on_the_structures_mesh": -0.82, "parting_C5–H8_Å": 1.1, "bonded": "C to 1 Ru (×2)"}, "top": {"eV_against_the_top_on_the_structures_mesh": 0.0, "parting_C5–H8_Å": 1.66, "bonded": "C to 1 Ru (×3); H to 1 Ru"}, "after": {"eV_against_the_top_on_the_structures_mesh": -0.2, "parting_C5–H8_Å": 2.31, "bonded": "C to 1 Ru (×3); H to 1 Ru and 1 Si"}}, "at_the_top": {"bonds_to_the_slab_Å": {"C1–Ru(s)": [2.27], "C4–Ru(s)": [2.4], "C5–Ru(s)": [2.3], "H8–Ru(s)": [1.65]}, "own_bonds_Å": {"C1–C4": 1.41, "C4–C5": 1.5, "C4–C9": 1.51}, "bader_charge_e": -0.21, "bader_charges_e": {"C1": -0.14, "C4": -0.06, "C5": -0.13, "C9": 0.02}, "work_function_eV": {"clean": 5.14, "with_it": 4.29}, "d_band_centre_of_the_bonded_atoms_when_clean_eV": -1.33, "largest_move_of_a_slab_atom_Å": 0.21, "wavenumbers_cm-1": "794i 92 107 129 204 265 290 373 396 418 422 552 765 779 821 911 953 968 1010 1035 1119 1244 1336 1359 1414 1421 1436 1471 1889 2913 2955 2969 3011 3015 3021 3095", "structure_Å": "C1 0.00 0.00 2.24; H2 0.81 0.62 2.62; H3 -1.00 0.43 2.35; C4 0.16 -1.40 2.28; C5 -1.03 -2.30 2.24; H6 -1.98 -1.78 2.39; H7 -0.96 -3.09 3.00; H8 -0.72 -3.66 1.35; C9 1.39 -1.97 2.96; H10 1.17 -2.05 4.04; H11 1.64 -2.99 2.60; H12 2.27 -1.34 2.83; Ru(s) 0.41 -0.51 0.06; Ru(s) -1.30 -2.87 0.03"}}, "notes": ["In RPBE the reactant lies above the free molecule at this structure, so that method's rates here mean little.", "No barrier was sought between the gas and its adsorbed state."], "run_times": ["a search for a fragment's poses with the learned potential PET-MAD (76 atoms): 386 s on 16 vCPUs (AMD EPYC).", "a search for a step's saddles with the learned potential PET-MAD (76 atoms): 859 s on 16 vCPUs (AMD EPYC).", "rev-vdW-DF2 search for a saddle and its ends in our DFT code, with the learned potential PET-MAD choosing the steps (76 atoms): 576 s on 16 vCPUs (AMD EPYC).", "rev-vdW-DF2 relaxation of a slab in our DFT code (64 atoms): 22 s on 16 vCPUs (AMD EPYC).", "rev-vdW-DF2 single point on a slab in our DFT code, with a search for lower electronic states, 3 runs (64 to 76 atoms): 13 to 151 s each on 16 vCPUs (AMD EPYC).", "r²SCAN+rVV10 single point on a slab in our DFT code, with a search for lower electronic states, 2 runs (64 to 76 atoms): 57 to 80 s each on 16 vCPUs (AMD EPYC).", "optB88-vdW single point on a slab in our DFT code, with a search for lower electronic states, 2 runs (64 to 76 atoms): 25 to 50 s each on 16 vCPUs (AMD EPYC).", "RPBE single point on a slab in our DFT code, with a search for lower electronic states, 2 runs (64 to 76 atoms): 15 to 22 s each on 16 vCPUs (AMD EPYC).", "searches for saddles and their ends with a learned potential, and not DFT (76 atoms): 24 s on one shared H100.", "rev-vdW-DF2 force constants of an adsorbate by finite differences in our DFT code, 2 runs (76 atoms): 288 to 315 s each on 16 vCPUs (AMD EPYC)."]}